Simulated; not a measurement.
{"formula": "Ce3PN5", "space_group": "I4/mcm", "property": "effective masses", "method": {"name": "r²SCAN without spin–orbit coupling or phonons, as the bare bands' conductivity masses, averaged over each edge's carriers at 300 K", "program": "The DFT code and BoltzTraP2 26.3.1"}, "notes": ["A carrier's mass is the harmonic mean over directions.", "The distance to the next band is the least at one k-point, among the states within 0.1 eV of the edge.", "The masses are averaged over magnetic domains.", "A density-of-states mass is that of one band with both spins which would hold as many carriers.", "The moments are held in their order, which a real crystal may have lost at 300 K. Another order, even of nearly the same energy, can halve or double a heavy mass.", "Values are capped at 50 mₑ. A heavier mass is only rough, and the interpolation's noise can make it far too light.", "Coordinates of k are in the reciprocal axes of the conventional cell.", "The remaining notes are on the crystal's structure and ground state.", "r²SCAN leaves the 4f electron of trivalent Ce at the Fermi level, which can make an insulator a metal. A partly filled 4f shell has several states in r²SCAN, and a calculation can end in one that is up to 0.1 eV per atom above the lowest.", "Beside the open 4f shell of trivalent Ce, Eu or Yb, the gap in r²SCAN usually opens at the 4f levels, and was 4 to 8 times too narrow in our tests on five oxides.", "r²SCAN can choose the wrong magnetic order, or give one to a crystal that really has none."], "caution": "Some of these results are doubtful; see the notes after them.", "structure": {"cell": {"a": 6.651, "c": 10.865}, "sites": [["Ce", "4a", 0, 0, 0.25], ["Ce", "8h", 0.179, 0.679, 0], ["P", "4b", 0, 0.5, 0.25], ["N", "4c", 0, 0, 0], ["N", "16l", 0.1361, 0.6361, 0.3462]], "relaxed_in": "r²SCAN", "starting_structure": "a calculated one from the Alexandria database"}, "values": {"electron_mass_mₑ": 8.3, "electron_masses_by_direction_mₑ": {"in the ab plane": 6.4, "along c": 21}, "electron_density_of_states_mass_mₑ": 14, "effective_density_of_conduction_states_at_300_K_per_cm3": 1.3e+21, "conduction_bottom_at": "zone-boundary point k = (0.5, 0.5, 0)", "distance_to_the_next_conduction_band_of_its_spin_eV": 0.0, "distance_to_the_conduction_bottom_of_the_other_spin_eV": 0.4, "hole_mass_mₑ": 36, "hole_masses_by_direction_mₑ": {"in the ab plane": 28, "along c": "over 50"}, "hole_density_of_states_mass_mₑ": 14, "effective_density_of_valence_states_at_300_K_per_cm3": 1.3e+21, "valence_top_at": "near k = (0.12, 0.12, 1)", "distance_to_the_next_valence_band_of_its_spin_eV": 0.04, "distance_to_the_valence_top_of_the_other_spin_eV": 1.19}, "ground_state": {"method": "r²SCAN", "program": "dft", "energy_above_hull_meV_per_atom": 0, "magnetic_order": "ferromagnetic"}, "notes_on_the_results": {"notes": ["Holes, whose edge lies at a point near k = (0.12, 0.12, 1): 28.2 mₑ in the ab plane and 83 along c, with a harmonic mean of 36.1. Their density-of-states mass, that of one band with both spins which would hold as many carriers as all their valleys do, is 14.2 mₑ. At the edge's own wavevector, the next band of its spin lies 0.09 eV lower. Among the states within 0.1 eV of the edge, that vertical distance falls to about 0.04 eV. The other spin's edge lies about 1.19 eV lower.", "HSE06 puts the conduction bottom near k = (0.33, 0.25, 0.83), so the electrons' masses may differ from these.", "HSE06 puts the valence top near k = (0.25, 0.25, 0), so the holes' masses may differ from these.", "The conduction band may be cerium's 4f, which r²SCAN misplaces."], "on_the_method": {"known_error": "We have no test on magnets or on bands as narrow as its electrons' and holes', whose masses depend strongly on the functional, and whose real carriers often hop as small polarons."}}, "run_times": {"this_property": ["r²SCAN single point with band energies, 6 runs (18 atoms, 6×6×6 k-mesh, spin-polarised): from 44 s (bands at 1 k-point) to 92 s (bands at 320 k-points) on 16 vCPUs (AMD EPYC), summing to 7.4 min.", "BoltzTraP2, band interpolation and Boltzmann transport (18 atoms, 16 bands, 554 irreducible k-points): 10 s on 4 vCPUs (AMD EPYC).", "Together these used 2.0 vCPU-hours."]}}